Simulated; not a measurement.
{"formula": "Ta5Ge", "space_group": "Cmmm", "property": "relaxed structure and formation energy", "method": {"name": "r²SCAN", "program": "dft", "known_error": "On alloys and other crystals with few anions or none in our tests, it missed measured formation enthalpies by 0.05 eV per atom and volumes by 1.5% on average. Its competing phases and elements may have used one too. Put on one zero, their energies agreed within 0.13 meV per atom in nine of ten, but about one magnetic run in fifty ended in another state."}, "notes": ["A learned potential took the relaxation's first steps, and DFT finished it. No distortion of lower symmetry was looked for, except any that an order of spins or orbitals brings, so the crystal may be unstable against one.", "The values with spin–orbit coupling rest on a further run, with no atom moved. All the others leave it out.", "The hull is built from a list of measured and predicted phases of these elements, in the same method. Most of those were relaxed by a learned potential and then loosely by DFT, which in a few left the potential's cell as it was.", "In our tests the cohesive energies of 22 transition metals missed by 0.4 eV per atom on average, and a compound carries its elements' errors in proportion.", "The states at the Fermi level are averaged over about 0.1 eV.", "A label such as Ta1 counts that element's sites, in the structure's order.", "The formation energy is relative to bcc Ta and diamond Ge.", "Our list of phases has no other structure of this formula, so none was compared."], "structure": {"cell": {"a": 4.49, "b": 13.45, "c": 3.472}, "sites": [["Ta", "2a", 0, 0, 0], ["Ta", "4i", 0, 0.3351, 0], ["Ta", "4j", 0, 0.162, 0.5], ["Ge", "2c", 0.5, 0, 0.5]], "relaxed_in": "r²SCAN", "before_relaxation": {"source": "a calculated one from the Alexandria database", "space_group": "Cmmm", "cell": {"a": 4.509, "b": 13.582, "c": 3.48}, "sites": [["Ta", "2a", 0, 0, 0], ["Ta", "4i", 0, 0.3351, 0], ["Ta", "4j", 0, 0.1622, 0.5], ["Ge", "2c", 0.5, 0, 0.5]]}}, "values": {"formation_energy_eV_per_atom": -0.118, "energy_above_hull_meV_per_atom": 104, "cohesive_energy_eV_per_atom": 7.4, "band_gap_eV": 0.0, "states_at_fermi_level_per_eV_per_atom": 0.58, "unenhanced_sommerfeld_coefficient_mJ_per_K2_per_mol_of_atoms": 1.36, "density_g_per_cm3": 15.48, "volume_Å3_per_atom": 17.47, "magnetic_order": "none", "formation_energy_with_spin_orbit_eV_per_atom": -0.124, "band_gap_with_spin_orbit_eV": 0.0, "states_at_fermi_level_with_spin_orbit_per_eV_per_atom": 0.6, "dimensions_of_bonding": 3, "is_polar": false, "nearest_neighbours_Å": {"Ta–Ta": 2.79, "Ta–Ge": 2.82}, "neighbours": {"Ta1": "10 Ta (4 at 2.79, 4 at 3.16 and 2 at 3.47 Å) and 4 Ge at 2.84 Å", "Ta2": "2 Ge at 2.82 Å and 12 Ta at 2.84 to 3.47 Å", "Ta3": "12 Ta (8 at 2.79 to 2.90 and 4 at 3.26 to 3.47 Å) and 2 Ge at 3.13 Å", "Ge": "12 Ta (4 at 2.82, 4 at 2.84 and 4 at 3.13 Å)"}, "shortest_distances_of_other_pairs_Å": {"Ge–Ge": 3.47}, "lowest_mixture_of_other_formulas": [{"formula": "Ta3Ge", "space_group": "P4_2/n", "share_of_atoms": 0.667, "formation_energy_eV_per_atom": -0.329, "structure_is_from": "the Materials Project"}, {"formula": "Ta", "space_group": "P-42_1m", "share_of_atoms": 0.333, "formation_energy_eV_per_atom": -0.01, "lies_below_the_elements_reference": true, "structure_is_from": "the Materials Project"}], "energy_above_that_mixture_meV_per_atom": 104}, "notes_on_the_results": {"notes": ["No lower state came from starting with parallel spins."]}, "run_times": {"relaxation_and_ground_state": ["The learned potential PET-MAD, first guess at the structure, which DFT may not use (6 atoms): 12 s on 4 vCPUs (Intel Xeon).", "r²SCAN single point, 5 runs (6 atoms): from 7 s (105 k-points, spin-polarised) to 17 s (288 k-points, spin-polarised, light settings) on 4 vCPUs (AMD EPYC), summing to 56 s.", "r²SCAN relaxation (6 atoms, 336 k-points, 6 steps): 17 s on 4 vCPUs (AMD EPYC).", "r²SCAN single point with band energies (6 atoms, 384 k-points, bands at 318 k-points): 9 s on 16 vCPUs (AMD EPYC).", "r²SCAN single point with density of states (6 atoms, 243 k-points, 1,944-point k-mesh for the density of states): 10 s on 4 vCPUs (AMD EPYC).", "r²SCAN+SOC single point with density of states (6 atoms, 243 k-points, 1,944-point k-mesh for the density of states): 22 s on 16 vCPUs (AMD EPYC).", "Together these used 15 vCPU-minutes."]}}